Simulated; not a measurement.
{"formula": "CsRbAgBi", "space_group": "P2_1/m", "property": "orbital make-up of the electronic states", "method": {"name": "r²SCAN+rVV10, with Löwdin's projections of the states", "program": "our DFT code", "known_error": "In our tests on 61 crystals, our DFT code and VASP agreed within 0.05 eV on a centre and 1 point on a share nine times in ten, but another choice of orbitals often changes a share by 10 to 60% of itself, and typically moves a centre by 0.1 eV, or by 0.3 for an early metal's d and 0.7 for a metal's p."}, "notes": ["Our DFT code projects the states on free atoms' orbitals, made orthogonal by Löwdin's method, and our own script averages over energy, so counts and shares are approximate.", "A shell's centre is the mean energy of the middle 80% of its filled states, over all its element's atoms, and its marks are the means around their 10% and 90% points. Its count includes its share of the bonds, so a formally empty shell has one too.", "The shares of the highest filled and the lowest empty state are means over any states that are degenerate with them. Those within 0.3 eV can differ, since a flatter band nearby can outweigh that state.", "The empty d shell of Cs isn't projected on, so the other atoms' shares take in part of that weight.", "These states are calculated without spin–orbit coupling, which would split Bi 6p, Cs 5p and Rb 4p.", "The remaining notes are on the crystal's structure and ground state.", "The gap in r²SCAN+rVV10 is typically 20 to 30% too narrow, by our tests.", "With spin–orbit coupling a gap in r²SCAN+rVV10 is usually too narrow, so it needn't be nearer the real one than the gap without."], "caution": "Some of these results are doubtful; see the notes after them.", "structure": {"cell": {"a": 6.688, "b": 6.657, "c": 7.573, "beta": 106.71}, "sites": [["Cs", "2e", 0.4543, 0.25, 0.8337], ["Rb", "2e", 0.8114, 0.25, 0.5118], ["Ag", "2a", 0, 0, 0], ["Bi", "2e", 0.2353, 0.25, 0.2729]], "relaxed_in": "r²SCAN+rVV10", "starting_structure": "a calculated one from the Open Quantum Materials Database"}, "values": {"filled_shells": {"Cs 5p": {"electrons_per_atom": 6.0, "centre_eV": -9.63, "lower_mark_eV": -10.0, "upper_mark_eV": -9.3}, "Rb 4p": {"electrons_per_atom": 6.0, "centre_eV": -12.03, "lower_mark_eV": -12.1, "upper_mark_eV": -11.9}, "Ag 4d": {"electrons_per_atom": 9.9, "centre_eV": -3.85, "lower_mark_eV": -4.2, "upper_mark_eV": -3.5}, "Bi 6s": {"electrons_per_atom": 1.8, "centre_eV": -9.66, "lower_mark_eV": -10.1, "upper_mark_eV": -7.9}, "Bi 6p": {"electrons_per_atom": 4.5, "centre_eV": -0.78, "lower_mark_eV": -3.0, "upper_mark_eV": -0.1}}, "shares_within_0.3_eV_of_the_valence_band_top_percent": {"Bi 6p": 83, "Ag 4d": 5, "the rest": 12}, "shares_within_0.3_eV_of_the_conduction_band_bottom_percent": {"Bi 6p": 9, "Bi 6s": 6, "Ag 4d": 1, "the rest": 84}, "shares_of_the_highest_filled_state_percent": {"Bi 6p": 80, "Ag 4d": 6, "the rest": 14}, "shares_of_the_lowest_empty_state_percent": {"Bi 6s": 20, "Bi 6p": 10, "Ag 4d": 6, "the rest": 64}}, "ground_state": {"method": "r²SCAN+rVV10", "program": "our DFT code", "energy_above_hull_meV_per_atom": 0, "magnetic_order": "none"}, "notes_on_the_results": {"notes": ["Energies are from the valence-band top, and states are counted down to −12 eV, or −17 for Cs 5p, Rb 4p, Bi 6s and Bi 6p. A shell may have gaps between its marks, so its centre is a mean and needn't be a level. Weight in a distant band can pull a mark far out, and the centre too.", "The highest energy at which Cs 5p holds most of the states is −9.06 eV, and the next band begins 4.60 eV above that. The highest energy at which Rb 4p holds most of the states is −11.91 eV, and the next band begins 1.70 eV above that.", "The rest of the states lies in shells that aren't named, such as most elements' outer s, or in no orbital, as between the atoms. At the conduction-band bottom it is so large that the named shells are a poor description. Most metals' empty p shells aren't projected on, so their neighbours' counts and shares take in part of that weight."]}, "run_times": {"this_property": ["Our DFT code, r²SCAN+rVV10 single point with density of states (8 atoms, 4×4×4 k-mesh, 648-point k-mesh for the density of states): 51 s on 16 vCPUs (Intel Xeon)."]}}